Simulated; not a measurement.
{"formula": "BeSnP2", "space_group": "I-42d", "property": "point defect", "of": {"defect": "C on P's site"}, "method": {"name": "r²SCAN supercell at one k-point, searched from several starting structures in PBEsol, corrected for its size, and set against HSE06's band edges", "program": "VASP 6.6.1, with our DFT code for the band edges and the permittivity, and pydefect 0.10.1 for the correction", "known_error": "Twenty-four acceptors' levels were 0.26 eV from measured ones on average, and mostly too deep; formation energies were 0.5 eV off for Schottky and Frenkel pairs, nearly all in halides, and a like calculation of neutral oxygen vacancies was 0.8 eV off."}, "notes": ["Charges from +1 to −1 were calculated, in a supercell of 48 atoms whose images lie 10.1 Å apart. There, at one mean-value k-point, away from Γ, VASP relaxed nine defect structures with PBEsol, and then, with r²SCAN, the best at each charge that the defect held. A relaxation stops, often at its first step in the second functional, once it is predicted to gain under 4 meV more in the first or 8 meV in the second, and that gain is counted. One that runs out of steps may have up to 50 meV left. The size correction (after Kumagai and Oba) uses a static permittivity of 11.7 to 11.8 by axis.", "Only the nearest neighbours are listed, so longer bonds may be left out.", "The remaining notes are on the crystal's structure and ground state.", "The gap in r²SCAN is typically 20 to 30% too narrow, by our tests."], "caution": "Some of these results are doubtful; see the notes after them.", "structure": {"cell": {"a": 5.408, "c": 10.874}, "sites": [["Be", "4a", 0, 0, 0], ["Sn", "4b", 0, 0, 0.5], ["P", "8d", 0.1986, 0.25, 0.125]], "relaxed_in": "r²SCAN", "starting_structure": "a calculated one from the Materials Project"}, "values": {"host_band_gap_eV": 1.64, "stable_charges": [0, -1], "transition_levels": [{"charges": "0/-1", "above_valence_band_eV": 0.04, "below_conduction_band_eV": 1.6, "kind": "shallow acceptor"}], "formation_energy_with_fermi_level_at_valence_band_top_eV": {"0": 3.02, "-1": 3.07}, "formation_energy_with_fermi_level_in_mid_gap_eV": 2.25, "growth_for_these_energies": {"favours_the_defect": "most", "chemical_potentials_from_elements_at_0_K_eV": {"C": 0.0, "P": -0.38}, "in_equilibrium_with": ["elemental C", "solid BeP₂ from the Materials Project", "solid Be₂C from the Materials Project"]}}, "ground_state": {"method": "r²SCAN", "program": "our DFT code", "energy_above_hull_meV_per_atom": 5, "magnetic_order": "none"}, "notes_on_the_results": {"notes": ["Aligned by the mean electrostatic potential, HSE06's valence-band top lies 0.28 eV below r²SCAN's, and its conduction-band bottom 0.14 eV above r²SCAN's, whose gap is 1.21 eV with the supercell's settings. These values leave out spin–orbit coupling, which narrows the ground state's gap by 0.03 eV. Unless it is said below, a deep level stays put while those edges move, so its depth changes by that edge's shift.", "The level (0/−1) is shallow: no deeper state of its hole was found by a search that began in PBEsol, and a hydrogen-like model with a calculated band mass of 0.41 free-electron masses binds it by roughly 0.041 eV. No positive state was found to be stable in the gap (though the crossing (+1/−1) lies only 0.23 eV inside the valence band).", "At a charge of −1, it has 2 Be at 1.85 Å and 2 Sn at 2.19 Å, where P had 2 Be at 2.20 Å and 2 Sn at 2.52 Å.", "At a charge of +1 it or the atoms near it can rearrange, but the best such structure that was found misses being stable by 0.50 eV where it comes nearest: it has 1 Be at 1.77 Å and 2 Sn at 2.17 Å, where P had 2 Be at 2.20 Å and 2 Sn at 2.52 Å (of which 1 Be is now 3.32 Å away), and lies 0.7 Å off the site.", "These energies put the crystal 5 meV per atom above its competing phases of other formulas, which is within the functional's error, so it is taken as level with them, which narrows the chemical potentials' range or fixes them.", "These numbers aren't settled, and are only for information. With the Fermi level at the valence-band top, the formation energy came out at 3.52 eV at a charge of +1."]}, "run_times": {"this_property": ["Our DFT code, r²SCAN single point (8 atoms, 75 k-points): 6 s on 4 vCPUs (Intel Xeon Platinum 8488C).", "Our DFT code, HSE06 single point with band energies (8 atoms, 5×5×5 k-mesh, bands at 3 k-points): 62 s on 16 vCPUs (AMD EPYC).", "Our DFT code, r²SCAN single point with band energies (8 atoms, 147 k-points, bands at 4 k-points): 7 s on 4 vCPUs (AMD EPYC).", "Our DFT code, r²SCAN DFPT Γ-point phonons, permittivity and Born charges with their ground state (8 atoms, 147 k-points, 8×8×8 k-mesh for the density and further k-points of its own for the field's response): 29 s on 16 vCPUs (AMD EPYC).", "pydefect, finite-size charge corrections, 8 runs: 2 to 3 s each on 4 vCPUs, summing to 18 s.", "Its runs, timed or not, include those on the perfect crystal, and any on an element, but not those behind its hull of competing phases."]}}